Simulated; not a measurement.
{"formula": "BaSc2Bi2", "space_group": "I4/mmm", "property": "electric field gradients and quadrupole couplings", "method": {"name": "r²SCAN+rVV10", "program": "dft", "known_error": "In our tests on 74 crystals, none a known magnet or with a U, 83 quadrupole couplings lay typically 10% from the measured ones, but small ones can be far off, and in four salts with nearly degenerate d orbitals Fe's Mössbauer splittings were mostly 1.6 to 3 times too large."}, "notes": ["The gradients are for atoms at rest. Vzz is the tensor's principal value of largest size. A coupling is the size of eQVzz/h, for the isotope's tabulated quadrupole moment Q (Stone, IAEA, INDC(NDS)-0833, 2021, and for Bi arXiv:2503.19488). The gradients are calculated with harder PAW data than usual, which can change the gradients at elements other than Bi by about a tenth.", "Spin–orbit coupling is left out, which can move the gradients at and beside Bi. In our tests it moved some heavy elements' by next to nothing, and Bi's in Bi₂Se₃ by over half.", "The gradients are those of the magnetic state, whose order, uneven filling of the orbitals or slight distortion can give a site a gradient or an asymmetry that the structure's symmetry forbids. Where it makes a site's atoms differ, the largest is given. An NQR line leaves out the hyperfine field of that order, which would split it.", "The remaining notes are on the crystal's structure and ground state.", "r²SCAN+rVV10 can give a metal moments that are too large, or that the real one lacks, and can choose the wrong order."], "caution": "Some of these results are doubtful; see the notes after them.", "structure": {"cell": {"a": 4.679, "c": 14.843}, "sites": [["Ba", "2a", 0, 0, 0], ["Sc", "4d", 0, 0.5, 0.25], ["Bi", "4e", 0, 0, 0.3753]], "relaxed_in": "r²SCAN+rVV10", "starting_structure": "a calculated one from the Alexandria database"}, "values": {"sites": {"Ba": {"Vzz_1e21_V_per_m2": -3.11, "asymmetry": 0.0, "isotope": "137Ba", "quadrupole_coupling_size_MHz": 17.8, "highest_NQR_line_MHz": 8.88}, "Sc": {"Vzz_1e21_V_per_m2": 2.38, "asymmetry": 0.0, "isotope": "45Sc", "quadrupole_coupling_size_MHz": 12.7, "highest_NQR_line_MHz": 2.71}, "Bi": {"Vzz_1e21_V_per_m2": 18.9, "asymmetry": 0.0, "Vzz_axis": "along c", "isotope": "209Bi", "quadrupole_coupling_size_MHz": 193, "highest_NQR_line_MHz": 32.1}}}, "ground_state": {"method": "r²SCAN+rVV10", "program": "dft", "energy_above_hull_meV_per_atom": 50, "magnetic_order": "ferromagnetic"}, "notes_on_the_results": {"notes": ["By Löwdin's projections, Bi's p orbital along the axis of Vzz holds 1.28 electrons, and the two across it 1.37 each on average. These counts move charge from anions to cations, so they compare only between sites with like neighbours, and to about 0.03 electron. In our tests an imbalance of under 0.2 electron followed the gradient poorly.", "At Ba and Sc, a coarser mesh of k-points may change the gradient by up to a quarter, or by 0.04 × 10²¹ V/m² where it is small."]}, "run_times": {"this_property": ["r²SCAN+rVV10 single point with electric field gradients, 2 runs (5 atoms, spin-polarised, 800 eV cutoff): 48 s (1,200 k-points) and 82 s (2,700 k-points) on 16 vCPUs (AMD EPYC).", "r²SCAN+rVV10 single point (5 atoms, 576 k-points, spin-polarised): 44 s on 4 vCPUs (AMD EPYC).", "Together these used 38 vCPU-minutes."]}}